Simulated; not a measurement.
{"material": "amorphous Si₀.₉Pr₀.₁O₁.₉₅ on GaN", "family": "amorphous insulators on GaN and silicon carbide", "design": {"channel": "GaN", "host": "Si", "guest": "Pr", "share": 0.1, "nitrogen": 0}, "what": "one periodic stack of amorphous Si₀.₉Pr₀.₁O₁.₉₅ and GaN(0001), with two interfaces", "formula": "Ga120Pr4H18N120O87Si36", "method": "Quenched from the melt with the learned potential PET-MAD, and partly relaxed in r²SCAN (our DFT code) with the channel's inner planes held. The barriers use this stack's line-up, HSE06 edges for the channel, and dielectric-dependent PBE0 edges for the vibrating glass. The channel is two mirrored halves, whose backs are capped with hydrogen and face each other across a gap.", "check_against_measurements": {"summary": "Barriers for holes were compared with 18 photoemission values from three groups, mostly of simple oxides on GaN. A change of insulator within one group's values was 0.63 eV off, against 1.03 eV for predicting no change, but among the metal oxides alone it was hardly better than predicting no change. Barriers for electrons failed the same check (1.6 eV off, no better than no change), and oxynitrides, the interface's own dipole and the other properties are unchecked.", "properties": {"barrier for holes": {"bar": "missed, with an error in a change of 0.63 eV, where 0.5 was allowed and predicting no change gives 1.03", "least_change_taken_as_resolved": "0.65 eV"}}, "failed": {"barrier for electrons": "an error in a change of 1.63 eV, against a bar of 0.50 and 1.60 for predicting no change"}}, "known_limit": "Against 12 measured cases on GaN and SiC, ten of this method's conduction edges were within about 0.8 eV, as often high as low. MgO's was about 3 eV too low, and that of an oxide of Al and Ti 1.5 eV too high. So a change in the barrier for electrons between insulators was no better than predicting none. Where our DFT code holds a lanthanide's 4f shell in the core, it uses pslibrary's PAW files with an added f projector. That projector was set by agreement with VASP, so a repeat in VASP isn't wholly independent.", "caveats": ["The learned potential treated Pr as La. DFT has Pr with its 4f shell in the core, so the edges leave out any 4f levels.", "By our own rule, a cell is partly crystallised if its cations' strongest Bragg peak is over half a perfect crystal's. Glassy ones have 0.15 to 0.4 of it, and some lie between.", "The hybrid's gaps of these glasses can miss those of real films by about 2 eV either way. Silica's is 9.9 eV against a measured 8.9 (Afanas'ev and Stesmans, 2000), and MgO's barriers on GaN are 2.3 eV for holes and 0.1 for electrons, against a measured 1.2 and 2.8 (Supardan and colleagues, 2019)."], "against_photoemission": "This very pair wasn't compared. In the check's SiO₂ on GaN, the barrier for holes is within 0.1 eV of the median of 2 series of measurements (whose values span 1.2 eV). This design may miss by another amount.", "quench_ps": 13.8, "partly_crystallised": false, "strongest_bragg_peak_of_the_cations": 0.196, "barriers_ev": {"electrons": 3.305, "holes": 2.413}, "r2scan_gap_at_one_k_point_ev": 0.963, "largest_force_left_ev_angstrom": 0.06, "structure_from_learned_potential": {"lattice_angstrom": [[9.567, 5.524, 0.0], [-9.567, 5.524, 0.0], [0.0, 0.0, 46.91]], "sites_fractional": [["Ga", 0.0002, 0.5036, 0.5946], ["Ga", 0.1673, 0.8354, 0.5977], ["Ga", 0.9891, 0.9908, 0.5981], ["Ga", 0.1675, 0.3389, 0.5997], ["Ga", 0.3323, 0.6674, 0.5976], ["Ga", 0.3381, 0.1728, 0.5991], ["Ga", 0.5057, 0.5093, 0.5974], ["Ga", 0.6689, 0.842, 0.601], ["Ga", 0.4997, 0.0027, 0.5981], ["Ga", 0.6708, 0.3365, 0.5972], ["Ga", 0.8391, 0.6759, 0.601], ["Ga", 0.8403, 0.1707, 0.5994], ["N", 0.1663, 0.6697, 0.5833], ["N", 0.3357, 0.0047, 0.5849], ["N", 0.1636, 0.166, 0.5878], ["N", 0.3349, 0.5014, 0.5839], ["N", 0.4978, 0.8352, 0.585], ["N", 0.5042, 0.3395, 0.5846], ["N", 0.6745, 0.6779, 0.5852], ["N", 0.8314, 0.0037, 0.5839], ["N", 0.669, 0.1658, 0.5854], ["N", 0.8346, 0.5053, 0.5835], ["N", 0.0031, 0.834, 0.5834], ["N", 0.0016, 0.3371, 0.5839], ["Ga", 0.1669, 0.6675, 0.5422], ["Ga", 0.3336, 0.0004, 0.5431], ["Ga", 0.1658, 0.1663, 0.5441], ["Ga", 0.3335, 0.5001, 0.5429], ["Ga", 0.5002, 0.8333, 0.5433], ["Ga", 0.5007, 0.3347, 0.543], ["Ga", 0.669, 0.6693, 0.5437], ["Ga", 0.8323, 0.9999, 0.543], ["Ga", 0.6675, 0.1662, 0.5433], ["Ga", 0.8334, 0.5016, 0.5425], ["Ga", 0.9996, 0.8324, 0.5428], ["Ga", 0.0001, 0.3331, 0.5427], ["N", 0.0, 0.5, 0.5291], ["N", 0.1667, 0.8333, 0.5291], ["N", 0.0, 0.0, 0.5291], ["N", 0.1667, 0.3333, 0.5291], ["N", 0.3333, 0.6667, 0.5291], ["N", 0.3333, 0.1667, 0.5291], ["N", 0.5, 0.5, 0.5291], ["N", 0.6667, 0.8333, 0.5291], ["N", 0.5, 0.0, 0.5291], ["N", 0.6667, 0.3333, 0.5291], ["N", 0.8333, 0.6667, 0.5291], ["N", 0.8333, 0.1667, 0.5291], ["Ga", 0.0, 0.5, 0.4874], ["Ga", 0.1667, 0.8333, 0.4874], ["Ga", 0.0, 0.0, 0.4874], ["Ga", 0.1667, 0.3333, 0.4874], ["Ga", 0.3333, 0.6667, 0.4874], ["Ga", 0.3333, 0.1667, 0.4874], ["Ga", 0.5, 0.5, 0.4874], ["Ga", 0.6667, 0.8333, 0.4874], ["Ga", 0.5, 0.0, 0.4874], ["Ga", 0.6667, 0.3333, 0.4874], ["Ga", 0.8333, 0.6667, 0.4874], ["Ga", 0.8333, 0.1667, 0.4874], ["N", 0.1667, 0.6667, 0.4737], ["N", 0.3333, 1.0, 0.4737], ["N", 0.1667, 0.1667, 0.4737], ["N", 0.3333, 0.5, 0.4737], ["N", 0.5, 0.8333, 0.4737], ["N", 0.5, 0.3333, 0.4737], ["N", 0.6667, 0.6667, 0.4737], ["N", 0.8333, 1.0, 0.4737], ["N", 0.6667, 0.1667, 0.4737], ["N", 0.8333, 0.5, 0.4737], ["N", 0.0, 0.8333, 0.4737], ["N", 1.0, 0.3333, 0.4737], ["Ga", 0.1667, 0.6667, 0.432], ["Ga", 0.3333, 1.0, 0.432], ["Ga", 0.1667, 0.1667, 0.432], ["Ga", 0.3333, 0.5, 0.432], ["Ga", 0.5, 0.8333, 0.432], ["Ga", 0.5, 0.3333, 0.432], ["Ga", 0.6667, 0.6667, 0.432], ["Ga", 0.8333, 1.0, 0.432], ["Ga", 0.6667, 0.1667, 0.432], ["Ga", 0.8333, 0.5, 0.432], ["Ga", 0.0, 0.8333, 0.432], ["Ga", 1.0, 0.3333, 0.432], ["N", 0.0, 0.5, 0.4184], ["N", 0.1667, 0.8333, 0.4184], ["N", 0.0, 0.0, 0.4184], ["N", 0.1667, 0.3333, 0.4184], ["N", 0.3333, 0.6667, 0.4184], ["N", 0.3333, 0.1667, 0.4184], ["N", 0.5, 0.5, 0.4184], ["N", 0.6667, 0.8333, 0.4184], ["N", 0.5, 0.0, 0.4184], ["N", 0.6667, 0.3333, 0.4184], ["N", 0.8333, 0.6667, 0.4184], ["N", 0.8333, 0.1667, 0.4184], ["Ga", 0.0, 0.5, 0.3767], ["Ga", 0.1667, 0.8333, 0.3767], ["Ga", 0.0, 0.0, 0.3767], ["Ga", 0.1667, 0.3333, 0.3767], ["Ga", 0.3333, 0.6667, 0.3767], ["Ga", 0.3333, 0.1667, 0.3767], ["Ga", 0.5, 0.5, 0.3767], ["Ga", 0.6667, 0.8333, 0.3767], ["Ga", 0.5, 0.0, 0.3767], ["Ga", 0.6667, 0.3333, 0.3767], ["Ga", 0.8333, 0.6667, 0.3767], ["Ga", 0.8333, 0.1667, 0.3767], ["N", 0.1667, 0.6667, 0.363], ["N", 0.3333, 1.0, 0.363], ["N", 0.1667, 0.1667, 0.363], ["N", 0.3333, 0.5, 0.363], ["N", 0.5, 0.8333, 0.363], ["N", 0.5, 0.3333, 0.363], ["N", 0.6667, 0.6667, 0.363], ["N", 0.8333, 1.0, 0.363], ["N", 0.6667, 0.1667, 0.363], ["N", 0.8333, 0.5, 0.363], ["N", 0.0, 0.8333, 0.363], ["N", 1.0, 0.3333, 0.363], ["H", 0.3333, 1.0, 0.3413], ["H", 0.1667, 0.1667, 0.3413], ["H", 0.3333, 0.5, 0.3413], ["H", 0.5, 0.8333, 0.3413], ["H", 0.6667, 0.6667, 0.3413], ["H", 0.6667, 0.1667, 0.3413], ["H", 0.8333, 0.5, 0.3413], ["H", 0.0, 0.8333, 0.3413], ["H", 1.0, 0.3333, 0.3413], ["Ga", 0.0062, 0.513, 0.0026], ["Ga", 0.1588, 0.818, 0.0026], ["Ga", 0.0067, 0.003, 0.9978], ["Ga", 0.1706, 0.3301, 0.9998], ["Ga", 0.3325, 0.657, 0.0035], ["Ga", 0.3354, 0.1647, 0.0028], ["Ga", 0.4972, 0.4961, 0.9985], ["Ga", 0.6643, 0.8297, 0.9988], ["Ga", 0.5023, 0.0004, 0.0015], ["Ga", 0.6693, 0.3351, 0.0044], ["Ga", 0.8295, 0.6669, 0.9984], ["Ga", 0.8348, 0.1672, 0.9996], ["N", 0.1752, 0.6656, 0.0178], ["N", 0.3298, 0.9907, 0.013], ["N", 0.1667, 0.1656, 0.0151], ["N", 0.3334, 0.4937, 0.0149], ["N", 0.4972, 0.8308, 0.0136], ["N", 0.5011, 0.3345, 0.0146], ["N", 0.6624, 0.6637, 0.0132], ["N", 0.8353, 0.9984, 0.0116], ["N", 0.6673, 0.1633, 0.0154], ["N", 0.8376, 0.5068, 0.0145], ["N", 0.9988, 0.8328, 0.0125], ["N", 0.0038, 0.3383, 0.0115], ["Ga", 0.1681, 0.6667, 0.0579], ["Ga", 0.3331, 0.9986, 0.0556], ["Ga", 0.1658, 0.1663, 0.0558], ["Ga", 0.3336, 0.4983, 0.056], ["Ga", 0.5001, 0.8331, 0.0556], ["Ga", 0.4998, 0.3346, 0.0559], ["Ga", 0.6657, 0.6659, 0.0547], ["Ga", 0.8339, 0.9994, 0.0542], ["Ga", 0.6671, 0.1658, 0.0563], ["Ga", 0.8344, 0.5022, 0.056], ["Ga", 0.9989, 0.8337, 0.0548], ["Ga", 0.001, 0.3338, 0.0547], ["N", 0.0, 0.5, 0.069], ["N", 0.1667, 0.8333, 0.069], ["N", 0.0, 0.0, 0.069], ["N", 0.1667, 0.3333, 0.069], ["N", 0.3333, 0.6667, 0.069], ["N", 0.3333, 0.1667, 0.069], ["N", 0.5, 0.5, 0.069], ["N", 0.6667, 0.8333, 0.069], ["N", 0.5, 0.0, 0.069], ["N", 0.6667, 0.3333, 0.069], ["N", 0.8333, 0.6667, 0.069], ["N", 0.8333, 0.1667, 0.069], ["Ga", 0.0, 0.5, 0.1107], ["Ga", 0.1667, 0.8333, 0.1107], ["Ga", 0.0, 0.0, 0.1107], ["Ga", 0.1667, 0.3333, 0.1107], ["Ga", 0.3333, 0.6667, 0.1107], ["Ga", 0.3333, 0.1667, 0.1107], ["Ga", 0.5, 0.5, 0.1107], ["Ga", 0.6667, 0.8333, 0.1107], ["Ga", 0.5, 0.0, 0.1107], ["Ga", 0.6667, 0.3333, 0.1107], ["Ga", 0.8333, 0.6667, 0.1107], ["Ga", 0.8333, 0.1667, 0.1107], ["N", 0.1667, 0.6667, 0.1244], ["N", 0.3333, 1.0, 0.1244], ["N", 0.1667, 0.1667, 0.1244], ["N", 0.3333, 0.5, 0.1244], ["N", 0.5, 0.8333, 0.1244], ["N", 0.5, 0.3333, 0.1244], ["N", 0.6667, 0.6667, 0.1244], ["N", 0.8333, 1.0, 0.1244], ["N", 0.6667, 0.1667, 0.1244], ["N", 0.8333, 0.5, 0.1244], ["N", 0.0, 0.8333, 0.1244], ["N", 1.0, 0.3333, 0.1244], ["Ga", 0.1667, 0.6667, 0.1661], ["Ga", 0.3333, 1.0, 0.1661], ["Ga", 0.1667, 0.1667, 0.1661], ["Ga", 0.3333, 0.5, 0.1661], ["Ga", 0.5, 0.8333, 0.1661], ["Ga", 0.5, 0.3333, 0.1661], ["Ga", 0.6667, 0.6667, 0.1661], ["Ga", 0.8333, 1.0, 0.1661], ["Ga", 0.6667, 0.1667, 0.1661], ["Ga", 0.8333, 0.5, 0.1661], ["Ga", 0.0, 0.8333, 0.1661], ["Ga", 1.0, 0.3333, 0.1661], ["N", 0.0, 0.5, 0.1797], ["N", 0.1667, 0.8333, 0.1797], ["N", 0.0, 0.0, 0.1797], ["N", 0.1667, 0.3333, 0.1797], ["N", 0.3333, 0.6667, 0.1797], ["N", 0.3333, 0.1667, 0.1797], ["N", 0.5, 0.5, 0.1797], ["N", 0.6667, 0.8333, 0.1797], ["N", 0.5, 0.0, 0.1797], ["N", 0.6667, 0.3333, 0.1797], ["N", 0.8333, 0.6667, 0.1797], ["N", 0.8333, 0.1667, 0.1797], ["Ga", 0.0, 0.5, 0.2215], ["Ga", 0.1667, 0.8333, 0.2215], ["Ga", 0.0, 0.0, 0.2215], ["Ga", 0.1667, 0.3333, 0.2215], ["Ga", 0.3333, 0.6667, 0.2215], ["Ga", 0.3333, 0.1667, 0.2215], ["Ga", 0.5, 0.5, 0.2215], ["Ga", 0.6667, 0.8333, 0.2215], ["Ga", 0.5, 0.0, 0.2215], ["Ga", 0.6667, 0.3333, 0.2215], ["Ga", 0.8333, 0.6667, 0.2215], ["Ga", 0.8333, 0.1667, 0.2215], ["N", 0.1667, 0.6667, 0.2351], ["N", 0.3333, 1.0, 0.2351], ["N", 0.1667, 0.1667, 0.2351], ["N", 0.3333, 0.5, 0.2351], ["N", 0.5, 0.8333, 0.2351], ["N", 0.5, 0.3333, 0.2351], ["N", 0.6667, 0.6667, 0.2351], ["N", 0.8333, 1.0, 0.2351], ["N", 0.6667, 0.1667, 0.2351], ["N", 0.8333, 0.5, 0.2351], ["N", 0.0, 0.8333, 0.2351], ["N", 1.0, 0.3333, 0.2351], ["H", 0.3333, 1.0, 0.2568], ["H", 0.1667, 0.1667, 0.2568], ["H", 0.3333, 0.5, 0.2568], ["H", 0.5, 0.8333, 0.2568], ["H", 0.6667, 0.6667, 0.2568], ["H", 0.6667, 0.1667, 0.2568], ["H", 0.8333, 0.5, 0.2568], ["H", 0.0, 0.8333, 0.2568], ["H", 1.0, 0.3333, 0.2568], ["Si", 0.207, 0.4043, 0.8786], ["O", 0.7143, 0.9939, 0.7924], ["O", 0.2876, 0.0131, 0.6783], ["O", 0.3354, 0.5175, 0.86], ["O", 0.6106, 0.8279, 0.9623], ["O", 0.6744, 0.3962, 0.8297], ["Si", 0.4518, 0.843, 0.7173], ["Si", 0.3953, 0.015, 0.7586], ["O", 0.2489, 0.1629, 0.9154], ["Si", 0.9358, 0.8175, 0.8287], ["Si", 0.151, 0.8626, 0.6692], ["O", 0.0598, 0.6882, 0.7699], ["O", 0.5356, 0.7733, 0.8515], ["O", 0.8827, 0.8742, 0.6289], ["O", 0.0754, 0.6887, 0.8738], ["O", 0.291, 0.9377, 0.7857], ["O", 0.6019, 0.9141, 0.7351], ["Si", 0.8113, 0.9221, 0.7924], ["Si", 0.4889, 0.613, 0.8456], ["O", 0.8166, 0.1824, 0.9611], ["Si", 0.7002, 0.3764, 0.9019], ["O", 0.7213, 0.7611, 0.7839], ["Si", 0.694, 0.2094, 0.951], ["Si", 0.0279, 0.7951, 0.8871], ["Si", 0.3124, 0.5536, 0.7007], ["O", 0.7203, 0.7318, 0.673], ["O", 0.5762, 0.323, 0.8791], ["Si", 0.8436, 0.4768, 0.6486], ["O", 0.916, 0.4531, 0.8133], ["O", 0.4136, 0.6437, 0.9254], ["O", 0.1748, 0.3878, 0.6373], ["Pr", 0.5086, 0.9605, 0.8578], ["O", 0.8677, 0.9183, 0.8243], ["O", 0.9075, 0.177, 0.6356], ["O", 0.5405, 0.0532, 0.9594], ["Si", 0.5887, 0.9727, 0.6595], ["O", 0.2856, 0.6627, 0.6351], ["Si", 0.7641, 0.654, 0.9281], ["O", 0.3513, 0.6777, 0.7237], ["O", 0.0367, 0.2281, 0.8054], ["O", 0.5769, 0.4608, 0.6795], ["O", 0.1145, 0.931, 0.7495], ["O", 0.0005, 0.8497, 0.6778], ["O", 0.6883, 0.3336, 0.9667], ["O", 0.124, 0.2525, 0.8643], ["O", 0.548, 0.548, 0.7577], ["O", 0.8498, 0.6543, 0.8242], ["Si", 0.4507, 0.9484, 0.9324], ["Si", 0.5519, 0.6561, 0.7818], ["Si", 0.2796, 0.0512, 0.8985], ["O", 0.242, 0.5659, 0.9643], ["O", 0.1615, 0.8464, 0.6358], ["O", 0.4953, 0.0331, 0.6422], ["Si", 0.4237, 0.1197, 0.66], ["O", 0.8581, 0.445, 0.8883], ["Pr", 0.1999, 0.1482, 0.831], ["O", 0.2413, 0.4092, 0.9123], ["O", 0.9929, 0.2487, 0.6914], ["O", 0.4905, 0.7649, 0.7786], ["O", 0.0549, 0.0434, 0.96], ["O", 0.4126, 0.033, 0.9099], ["O", 0.5247, 0.5654, 0.634], ["O", 0.6331, 0.8972, 0.6365], ["O", 0.807, 0.687, 0.961], ["Si", 0.1806, 0.6613, 0.9487], ["O", 0.4826, 0.8764, 0.6844], ["O", 0.0023, 0.4966, 0.6398], ["Si", 0.0432, 0.1809, 0.7737], ["O", 0.0944, 0.5802, 0.9212], ["O", 0.177, 0.5301, 0.6827], ["O", 0.5478, 0.8996, 0.9151], ["O", 0.4597, 0.5049, 0.9606], ["Pr", 0.9956, 0.6283, 0.7219], ["O", 0.9979, 0.8687, 0.8605], ["Si", 0.0258, 0.5422, 0.8896], ["O", 0.8875, 0.9981, 0.6772], ["Si", 0.6833, 0.5267, 0.7485], ["O", 0.7392, 0.4912, 0.778], ["O", 0.7065, 0.1191, 0.8554], ["O", 0.3714, 0.1393, 0.7468], ["Si", 0.5695, 0.7712, 0.9304], ["O", 0.5405, 0.0474, 0.7738], ["O", 0.1519, 0.7506, 0.6906], ["Si", 0.2083, 0.0996, 0.7443], ["O", 0.6862, 0.2377, 0.9177], ["O", 0.0667, 0.8861, 0.8066], ["O", 0.6365, 0.3876, 0.7283], ["O", 0.1454, 0.1426, 0.7179], ["O", 0.682, 0.7343, 0.9175], ["O", 0.4536, 0.6013, 0.6841], ["Si", 0.6389, 0.3736, 0.6937], ["O", 0.4083, 0.3136, 0.8367], ["Si", 0.2061, 0.1655, 0.9488], ["Si", 0.8032, 0.501, 0.8092], ["O", 0.7222, 0.3366, 0.6345], ["O", 0.2978, 0.0594, 0.8649], ["O", 0.721, 0.1006, 0.6757], ["O", 0.0849, 0.4515, 0.8747], ["O", 0.2515, 0.4053, 0.7168], ["O", 0.9324, 0.0138, 0.7702], ["O", 0.209, 0.3164, 0.9597], ["O", 0.8093, 0.4483, 0.6838], ["Si", 0.5735, 0.5929, 0.666], ["O", 0.8457, 0.6154, 0.6381], ["O", 0.3668, 0.9099, 0.7326], ["O", 0.1931, 0.181, 0.7727], ["O", 0.4834, 0.5777, 0.8114], ["O", 0.5891, 0.5554, 0.8589], ["O", 0.8109, 0.6535, 0.7329], ["Si", 0.5871, 0.9301, 0.7691], ["O", 0.6855, 0.4867, 0.922], ["O", 0.0283, 0.2631, 0.7469], ["O", 0.8968, 0.7103, 0.9071], ["O", 0.3321, 0.159, 0.9646], ["O", 0.3854, 0.1997, 0.6369], ["O", 0.1469, 0.9022, 0.9082], ["Pr", 0.9109, 0.2784, 0.838], ["Si", 0.101, 0.2641, 0.7159], ["Si", 0.8715, 0.8576, 0.6633], ["O", 0.3125, 0.821, 0.9475], ["Si", 0.8798, 0.1343, 0.6684], ["O", 0.0709, 0.6666, 0.9712], ["Si", 0.3261, 0.4891, 0.9421], ["Si", 0.5593, 0.3985, 0.8502], ["O", 0.5404, 0.2128, 0.6842], ["Si", 0.1242, 0.846, 0.7775], ["Si", 0.1646, 0.5195, 0.6482]]}, "structure_after_r2scan": {"lattice_angstrom": [[9.567, 5.524, 0.0], [-9.567, 5.524, 0.0], [0.0, 0.0, 46.91]], "sites_fractional": [["Ga", 0.0008, 0.5026, 0.5949], ["Ga", 0.1679, 0.8355, 0.597], ["Ga", 0.9903, 0.9903, 0.598], ["Ga", 0.1676, 0.3387, 0.5993], ["Ga", 0.3329, 0.6667, 0.5975], ["Ga", 0.3387, 0.1719, 0.5989], ["Ga", 0.5055, 0.5109, 0.5974], ["Ga", 0.6689, 0.8406, 0.6002], ["Ga", 0.5009, 0.0013, 0.5979], ["Ga", 0.6722, 0.3362, 0.5974], ["Ga", 0.8406, 0.6745, 0.6002], ["Ga", 0.841, 0.1689, 0.5994], ["N", 0.1662, 0.6691, 0.5833], ["N", 0.3375, 0.0046, 0.5847], ["N", 0.1646, 0.1658, 0.5877], ["N", 0.3351, 0.5014, 0.5836], ["N", 0.498, 0.834, 0.5847], ["N", 0.5056, 0.3409, 0.5851], ["N", 0.6759, 0.6772, 0.5849], ["N", 0.8327, 0.0029, 0.5837], ["N", 0.6697, 0.1654, 0.5855], ["N", 0.8356, 0.5041, 0.5833], ["N", 0.0034, 0.8337, 0.583], ["N", 0.0014, 0.3363, 0.5839], ["Ga", 0.1668, 0.6673, 0.5423], ["Ga", 0.334, 0.0005, 0.543], ["Ga", 0.1658, 0.1663, 0.5441], ["Ga", 0.3335, 0.5001, 0.5428], ["Ga", 0.5, 0.8332, 0.5432], ["Ga", 0.5011, 0.3351, 0.5432], ["Ga", 0.6692, 0.6692, 0.5435], ["Ga", 0.8326, 0.9999, 0.5429], ["Ga", 0.6676, 0.1661, 0.5434], ["Ga", 0.8336, 0.5014, 0.5425], ["Ga", 0.9996, 0.8325, 0.5425], ["Ga", 1.0, 0.3331, 0.5427], ["N", 0.0, 0.5, 0.5291], ["N", 0.1667, 0.8333, 0.5291], ["N", 0.0, 0.0, 0.5291], ["N", 0.1667, 0.3333, 0.5291], ["N", 0.3333, 0.6667, 0.5291], ["N", 0.3333, 0.1667, 0.5291], ["N", 0.5, 0.5, 0.5291], ["N", 0.6667, 0.8333, 0.5291], ["N", 0.5, 0.0, 0.5291], ["N", 0.6667, 0.3333, 0.5291], ["N", 0.8333, 0.6667, 0.5291], ["N", 0.8333, 0.1667, 0.5291], ["Ga", 0.0, 0.5, 0.4874], ["Ga", 0.1667, 0.8333, 0.4874], ["Ga", 0.0, 0.0, 0.4874], ["Ga", 0.1667, 0.3333, 0.4874], ["Ga", 0.3333, 0.6667, 0.4874], ["Ga", 0.3333, 0.1667, 0.4874], ["Ga", 0.5, 0.5, 0.4874], ["Ga", 0.6667, 0.8333, 0.4874], ["Ga", 0.5, 0.0, 0.4874], ["Ga", 0.6667, 0.3333, 0.4874], ["Ga", 0.8333, 0.6667, 0.4874], ["Ga", 0.8333, 0.1667, 0.4874], ["N", 0.1667, 0.6667, 0.4737], ["N", 0.3333, 1.0, 0.4737], ["N", 0.1667, 0.1667, 0.4737], ["N", 0.3333, 0.5, 0.4737], ["N", 0.5, 0.8333, 0.4737], ["N", 0.5, 0.3333, 0.4737], ["N", 0.6667, 0.6667, 0.4737], ["N", 0.8333, 1.0, 0.4737], ["N", 0.6667, 0.1667, 0.4737], ["N", 0.8333, 0.5, 0.4737], ["N", 0.0, 0.8333, 0.4737], ["N", 1.0, 0.3333, 0.4737], ["Ga", 0.1667, 0.6667, 0.432], ["Ga", 0.3333, 1.0, 0.432], ["Ga", 0.1667, 0.1667, 0.432], ["Ga", 0.3333, 0.5, 0.432], ["Ga", 0.5, 0.8333, 0.432], ["Ga", 0.5, 0.3333, 0.432], ["Ga", 0.6667, 0.6667, 0.432], ["Ga", 0.8333, 1.0, 0.432], ["Ga", 0.6667, 0.1667, 0.432], ["Ga", 0.8333, 0.5, 0.432], ["Ga", 0.0, 0.8333, 0.432], ["Ga", 1.0, 0.3333, 0.432], ["N", 0.0, 0.5, 0.4184], ["N", 0.1667, 0.8333, 0.4184], ["N", 0.0, 0.0, 0.4184], ["N", 0.1667, 0.3333, 0.4184], ["N", 0.3333, 0.6667, 0.4184], ["N", 0.3333, 0.1667, 0.4184], ["N", 0.5, 0.5, 0.4184], ["N", 0.6667, 0.8333, 0.4184], ["N", 0.5, 0.0, 0.4184], ["N", 0.6667, 0.3333, 0.4184], ["N", 0.8333, 0.6667, 0.4184], ["N", 0.8333, 0.1667, 0.4184], ["Ga", 0.0, 0.5, 0.3767], ["Ga", 0.1667, 0.8333, 0.3767], ["Ga", 0.0, 0.0, 0.3767], ["Ga", 0.1667, 0.3333, 0.3767], ["Ga", 0.3333, 0.6667, 0.3767], ["Ga", 0.3333, 0.1667, 0.3767], ["Ga", 0.5, 0.5, 0.3767], ["Ga", 0.6667, 0.8333, 0.3767], ["Ga", 0.5, 0.0, 0.3767], ["Ga", 0.6667, 0.3333, 0.3767], ["Ga", 0.8333, 0.6667, 0.3767], ["Ga", 0.8333, 0.1667, 0.3767], ["N", 0.1667, 0.6667, 0.363], ["N", 0.3333, 1.0, 0.363], ["N", 0.1667, 0.1667, 0.363], ["N", 0.3333, 0.5, 0.363], ["N", 0.5, 0.8333, 0.363], ["N", 0.5, 0.3333, 0.363], ["N", 0.6667, 0.6667, 0.363], ["N", 0.8333, 1.0, 0.363], ["N", 0.6667, 0.1667, 0.363], ["N", 0.8333, 0.5, 0.363], ["N", 0.0, 0.8333, 0.363], ["N", 1.0, 0.3333, 0.363], ["H", 0.3333, 1.0, 0.3413], ["H", 0.1667, 0.1667, 0.3413], ["H", 0.3333, 0.5, 0.3413], ["H", 0.5, 0.8333, 0.3413], ["H", 0.6667, 0.6667, 0.3413], ["H", 0.6667, 0.1667, 0.3413], ["H", 0.8333, 0.5, 0.3413], ["H", 0.0, 0.8333, 0.3413], ["H", 1.0, 0.3333, 0.3413], ["Ga", 0.0032, 0.511, 0.0021], ["Ga", 0.1565, 0.817, 0.0022], ["Ga", 0.0033, 0.0011, 0.9975], ["Ga", 0.1679, 0.3283, 0.9996], ["Ga", 0.3297, 0.6556, 0.0032], ["Ga", 0.3327, 0.1634, 0.0021], ["Ga", 0.4943, 0.4951, 0.9976], ["Ga", 0.6609, 0.828, 0.9984], ["Ga", 0.4998, 0.9991, 0.0015], ["Ga", 0.6665, 0.3341, 0.0039], ["Ga", 0.8268, 0.665, 0.9974], ["Ga", 0.8314, 0.1662, 0.9986], ["N", 0.1727, 0.6644, 0.0175], ["N", 0.3278, 0.9901, 0.013], ["N", 0.1643, 0.164, 0.0149], ["N", 0.3309, 0.4926, 0.0147], ["N", 0.4948, 0.8297, 0.0135], ["N", 0.4982, 0.3334, 0.0143], ["N", 0.6604, 0.6625, 0.0127], ["N", 0.8322, 0.9975, 0.0111], ["N", 0.6651, 0.1625, 0.0151], ["N", 0.8348, 0.5052, 0.0142], ["N", 0.996, 0.8307, 0.0122], ["N", 0.001, 0.3363, 0.0112], ["Ga", 0.1679, 0.6667, 0.0577], ["Ga", 0.3327, 0.9985, 0.0554], ["Ga", 0.1657, 0.1662, 0.0557], ["Ga", 0.3334, 0.4982, 0.0558], ["Ga", 0.4997, 0.833, 0.0555], ["Ga", 0.4993, 0.3345, 0.0556], ["Ga", 0.6654, 0.6657, 0.0544], ["Ga", 0.8334, 0.9994, 0.054], ["Ga", 0.6669, 0.1659, 0.0561], ["Ga", 0.8339, 0.5021, 0.0557], ["Ga", 0.9984, 0.8333, 0.0547], ["Ga", 0.0005, 0.3335, 0.0546], ["N", 0.0, 0.5, 0.069], ["N", 0.1667, 0.8333, 0.069], ["N", 0.0, 0.0, 0.069], ["N", 0.1667, 0.3333, 0.069], ["N", 0.3333, 0.6667, 0.069], ["N", 0.3333, 0.1667, 0.069], ["N", 0.5, 0.5, 0.069], ["N", 0.6667, 0.8333, 0.069], ["N", 0.5, 0.0, 0.069], ["N", 0.6667, 0.3333, 0.069], ["N", 0.8333, 0.6667, 0.069], ["N", 0.8333, 0.1667, 0.069], ["Ga", 0.0, 0.5, 0.1107], ["Ga", 0.1667, 0.8333, 0.1107], ["Ga", 0.0, 0.0, 0.1107], ["Ga", 0.1667, 0.3333, 0.1107], ["Ga", 0.3333, 0.6667, 0.1107], ["Ga", 0.3333, 0.1667, 0.1107], ["Ga", 0.5, 0.5, 0.1107], ["Ga", 0.6667, 0.8333, 0.1107], ["Ga", 0.5, 0.0, 0.1107], ["Ga", 0.6667, 0.3333, 0.1107], ["Ga", 0.8333, 0.6667, 0.1107], ["Ga", 0.8333, 0.1667, 0.1107], ["N", 0.1667, 0.6667, 0.1244], ["N", 0.3333, 1.0, 0.1244], ["N", 0.1667, 0.1667, 0.1244], ["N", 0.3333, 0.5, 0.1244], ["N", 0.5, 0.8333, 0.1244], ["N", 0.5, 0.3333, 0.1244], ["N", 0.6667, 0.6667, 0.1244], ["N", 0.8333, 1.0, 0.1244], ["N", 0.6667, 0.1667, 0.1244], ["N", 0.8333, 0.5, 0.1244], ["N", 0.0, 0.8333, 0.1244], ["N", 1.0, 0.3333, 0.1244], ["Ga", 0.1667, 0.6667, 0.1661], ["Ga", 0.3333, 1.0, 0.1661], ["Ga", 0.1667, 0.1667, 0.1661], ["Ga", 0.3333, 0.5, 0.1661], ["Ga", 0.5, 0.8333, 0.1661], ["Ga", 0.5, 0.3333, 0.1661], ["Ga", 0.6667, 0.6667, 0.1661], ["Ga", 0.8333, 1.0, 0.1661], ["Ga", 0.6667, 0.1667, 0.1661], ["Ga", 0.8333, 0.5, 0.1661], ["Ga", 0.0, 0.8333, 0.1661], ["Ga", 1.0, 0.3333, 0.1661], ["N", 0.0, 0.5, 0.1797], ["N", 0.1667, 0.8333, 0.1797], ["N", 0.0, 0.0, 0.1797], ["N", 0.1667, 0.3333, 0.1797], ["N", 0.3333, 0.6667, 0.1797], ["N", 0.3333, 0.1667, 0.1797], ["N", 0.5, 0.5, 0.1797], ["N", 0.6667, 0.8333, 0.1797], ["N", 0.5, 0.0, 0.1797], ["N", 0.6667, 0.3333, 0.1797], ["N", 0.8333, 0.6667, 0.1797], ["N", 0.8333, 0.1667, 0.1797], ["Ga", 0.0, 0.5, 0.2215], ["Ga", 0.1667, 0.8333, 0.2215], ["Ga", 0.0, 0.0, 0.2215], ["Ga", 0.1667, 0.3333, 0.2215], ["Ga", 0.3333, 0.6667, 0.2215], ["Ga", 0.3333, 0.1667, 0.2215], ["Ga", 0.5, 0.5, 0.2215], ["Ga", 0.6667, 0.8333, 0.2215], ["Ga", 0.5, 0.0, 0.2215], ["Ga", 0.6667, 0.3333, 0.2215], ["Ga", 0.8333, 0.6667, 0.2215], ["Ga", 0.8333, 0.1667, 0.2215], ["N", 0.1667, 0.6667, 0.2351], ["N", 0.3333, 1.0, 0.2351], ["N", 0.1667, 0.1667, 0.2351], ["N", 0.3333, 0.5, 0.2351], ["N", 0.5, 0.8333, 0.2351], ["N", 0.5, 0.3333, 0.2351], ["N", 0.6667, 0.6667, 0.2351], ["N", 0.8333, 1.0, 0.2351], ["N", 0.6667, 0.1667, 0.2351], ["N", 0.8333, 0.5, 0.2351], ["N", 0.0, 0.8333, 0.2351], ["N", 1.0, 0.3333, 0.2351], ["H", 0.3333, 1.0, 0.2568], ["H", 0.1667, 0.1667, 0.2568], ["H", 0.3333, 0.5, 0.2568], ["H", 0.5, 0.8333, 0.2568], ["H", 0.6667, 0.6667, 0.2568], ["H", 0.6667, 0.1667, 0.2568], ["H", 0.8333, 0.5, 0.2568], ["H", 0.0, 0.8333, 0.2568], ["H", 1.0, 0.3333, 0.2568], ["Si", 0.1925, 0.3932, 0.8787], ["O", 0.7128, 0.9919, 0.7925], ["O", 0.2852, 0.0111, 0.6782], ["O", 0.3191, 0.5117, 0.8609], ["O", 0.6, 0.8202, 0.9622], ["O", 0.6488, 0.3956, 0.825], ["Si", 0.4618, 0.8446, 0.7168], ["Si", 0.3958, 0.0127, 0.7566], ["O", 0.2388, 0.1537, 0.9148], ["Si", 0.9345, 0.8083, 0.8272], ["Si", 0.1505, 0.8606, 0.6684], ["O", 0.0418, 0.6809, 0.7669], ["O", 0.5175, 0.7688, 0.8521], ["O", 0.8874, 0.8764, 0.6291], ["O", 0.0665, 0.6781, 0.8735], ["O", 0.2868, 0.9217, 0.7821], ["O", 0.6085, 0.9157, 0.7356], ["Si", 0.7991, 0.909, 0.7928], ["Si", 0.4698, 0.609, 0.8457], ["O", 0.8093, 0.1815, 0.9602], ["Si", 0.6879, 0.371, 0.9007], ["O", 0.6979, 0.7473, 0.7864], ["Si", 0.6849, 0.2065, 0.9503], ["Si", 0.0192, 0.7857, 0.8863], ["Si", 0.3125, 0.5504, 0.7023], ["O", 0.7172, 0.731, 0.6718], ["O", 0.5713, 0.3219, 0.8765], ["Si", 0.8471, 0.4791, 0.6489], ["O", 0.8894, 0.433, 0.8099], ["O", 0.4036, 0.6365, 0.9248], ["O", 0.178, 0.3925, 0.6363], ["Pr", 0.499, 0.9593, 0.8615], ["O", 0.8653, 0.9079, 0.8237], ["O", 0.9119, 0.1755, 0.6354], ["O", 0.5338, 0.0489, 0.9593], ["Si", 0.5931, 0.9751, 0.6591], ["O", 0.2865, 0.6674, 0.6348], ["Si", 0.7541, 0.6474, 0.9272], ["O", 0.3613, 0.6811, 0.7238], ["O", 0.0201, 0.2037, 0.8054], ["O", 0.5823, 0.456, 0.6715], ["O", 0.1104, 0.9239, 0.7473], ["O", 0.9964, 0.8429, 0.6787], ["O", 0.6793, 0.3304, 0.966], ["O", 0.1118, 0.2425, 0.8641], ["O", 0.522, 0.543, 0.7584], ["O", 0.8491, 0.6462, 0.8225], ["Si", 0.4416, 0.9414, 0.9331], ["Si", 0.5283, 0.6515, 0.7826], ["Si", 0.2696, 0.0415, 0.8982], ["O", 0.2338, 0.5582, 0.964], ["O", 0.1582, 0.8577, 0.6347], ["O", 0.4944, 0.0315, 0.6427], ["Si", 0.4226, 0.1176, 0.6602], ["O", 0.8473, 0.4408, 0.8884], ["Pr", 0.1818, 0.1339, 0.8311], ["O", 0.2298, 0.4001, 0.9124], ["O", 0.9967, 0.2496, 0.6909], ["O", 0.4793, 0.7693, 0.7786], ["O", 0.0471, 0.0374, 0.9595], ["O", 0.4021, 0.0238, 0.9103], ["O", 0.519, 0.584, 0.6328], ["O", 0.6399, 0.9077, 0.6349], ["O", 0.8011, 0.6804, 0.9598], ["Si", 0.1718, 0.653, 0.9486], ["O", 0.4935, 0.8695, 0.6836], ["O", 0.0054, 0.4984, 0.64], ["Si", 0.0272, 0.1578, 0.7736], ["O", 0.0872, 0.5731, 0.921], ["O", 0.1851, 0.5301, 0.6825], ["O", 0.5376, 0.8929, 0.9153], ["O", 0.4527, 0.4991, 0.9599], ["Pr", 0.9715, 0.6637, 0.7191], ["O", 0.999, 0.8618, 0.859], ["Si", 0.0146, 0.5321, 0.8898], ["O", 0.8884, 0.9977, 0.6774], ["Si", 0.661, 0.5335, 0.7472], ["O", 0.7314, 0.4981, 0.7745], ["O", 0.7, 0.1202, 0.854], ["O", 0.3673, 0.1361, 0.7463], ["Si", 0.5595, 0.7636, 0.9302], ["O", 0.541, 0.0516, 0.7724], ["O", 0.1475, 0.7416, 0.6878], ["Si", 0.2047, 0.0945, 0.7437], ["O", 0.6711, 0.2313, 0.917], ["O", 0.0678, 0.8809, 0.8055], ["O", 0.6178, 0.3995, 0.7255], ["O", 0.1475, 0.1436, 0.7173], ["O", 0.6723, 0.729, 0.9169], ["O", 0.4514, 0.5804, 0.6863], ["Si", 0.6345, 0.3769, 0.6919], ["O", 0.3891, 0.3059, 0.8367], ["Si", 0.1981, 0.159, 0.9483], ["Si", 0.7862, 0.4929, 0.806], ["O", 0.7288, 0.3382, 0.6344], ["O", 0.2924, 0.0485, 0.8648], ["O", 0.7246, 0.1042, 0.6752], ["O", 0.0674, 0.4368, 0.8747], ["O", 0.2409, 0.4061, 0.7203], ["O", 0.9185, 0.9904, 0.7694], ["O", 0.2023, 0.3101, 0.9596], ["O", 0.809, 0.4541, 0.6842], ["Si", 0.5699, 0.5923, 0.6647], ["O", 0.8497, 0.6167, 0.6374], ["O", 0.3787, 0.92, 0.7291], ["O", 0.1799, 0.1634, 0.773], ["O", 0.4513, 0.5727, 0.8115], ["O", 0.5737, 0.5521, 0.8572], ["O", 0.7745, 0.6683, 0.731], ["Si", 0.5857, 0.9325, 0.7693], ["O", 0.6713, 0.4804, 0.9209], ["O", 0.0122, 0.241, 0.7471], ["O", 0.8835, 0.7036, 0.9052], ["O", 0.3248, 0.1525, 0.964], ["O", 0.3863, 0.1969, 0.6366], ["O", 0.1369, 0.8923, 0.9078], ["Pr", 0.904, 0.2734, 0.8363], ["Si", 0.0962, 0.2606, 0.7169], ["Si", 0.8702, 0.857, 0.6632], ["O", 0.3039, 0.8136, 0.9479], ["Si", 0.8827, 0.135, 0.6683], ["O", 0.0624, 0.659, 0.9709], ["Si", 0.3167, 0.4817, 0.9418], ["Si", 0.5435, 0.3953, 0.8483], ["O", 0.54, 0.2132, 0.684], ["Si", 0.1196, 0.8379, 0.7757], ["Si", 0.1693, 0.5234, 0.6484]]}, "definitions": "The barrier for holes is the channel's valence edge less the insulator's, and that for electrons is the insulator's conduction edge less the channel's. By our own rule, the glass's valence edge passes over one filled level for every 20 anions, which in oxides usually puts it 0.2 to 0.7 eV under the highest, and with nitrogen can put it further. Its conduction edge passes over up to as many empty levels that are spread over fewer than ten atoms.", "run_times": ["r²SCAN and HSE06 on the channel's crystal in our DFT code (4 atoms): 11 s on 16 vCPUs (Intel Xeon).", "melt, quench and vibrations of the glass with PET-MAD, 6 runs (115 atoms): 2,128 to 2,393 s each on 4 vCPUs (AMD EPYC).", "r²SCAN relaxation of the glass in our DFT code, 6 runs (115 atoms): 228 to 1,319 s each on 16 vCPUs (Intel Xeon).", "levels of the glass in our DFT code, once with HSE06 and twice with dielectric-dependent PBE0, 6 runs (115 atoms): 410 to 557 s each on 16 vCPUs (Intel Xeon).", "melt and quench of the insulator on the channel with PET-MAD, 10 runs (295 atoms): 1,626 to 1,943 s each on 16 vCPUs (AMD EPYC, Intel Xeon).", "r²SCAN relaxation of the stack in our DFT code, 10 runs (385 atoms): 667 to 1,728 s each on 16 vCPUs (Intel Xeon)."]}